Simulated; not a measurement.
{"material": "amorphous SiO₂/largely crystalline HfO₂ with an oxide layer of 75% Mg and 25% Li", "family": "dipole layers between amorphous silica and largely crystalline hafnia", "design": {"dopant": "Mg", "codopant": "Li", "share": 25}, "added_cations_1e14_per_cm2": {"Li": 1.81, "Mg": 5.44}, "method": "Learned potentials made this structure. NEP89 quenched the two films, and PET-MAD relaxed them, and then, with every mass set to 25 u, melted the middle of the stack at 5000 K, held it at 3200 K for 4.5 ps, cooled it to 1400 K in 9 ps and then to 100 K, and relaxed it. r²SCAN at 500 eV (PAW, Γ point, dipole correction) then relaxed it for up to 12 steps, towards 0.12 eV/Å. Atoms tagged 0 stayed where the potentials put them, and those tagged 2 moved as one body. The undoped stacks' and crystalline oxides' values were calculated beforehand in the DFT code, with the same PAW files. A threshold shift is the vacuum step of a blank, which is the same stack with a layer of HfO₂, less this stack's.", "check_against_measurements": "This method missed its check: for six elements, differences between mean shifts were 0.32 V off, where 0.25 was allowed and predicting no change gives 0.44. That supports a large change's direction, and not its size. The other quantities are unchecked. No measured shift was compared for Li.", "limits": "There is no silicon channel, gate metal or fixed charge, and the layer was put at the interface by hand. The potentials have no explicit long-range electrostatics. PET-MAD's energies favour large dipoles more than r²SCAN's do, so it probably exaggerates differences between layers. The slab's free faces can set its gap. The melt's height is fixed by an assumed volume for each oxide, which the added thickness mostly repeats.", "note": "This is one small glass. Its step scatters from glass to glass by 0.6 to 1.2 V, depending on the layer, so only the mean of many is a prediction. A state's shares are as the DFT code divides it among the atoms, and another division would give other shares.", "zero_of_the_shifts": "The blank only adds HfO₂ to HfO₂, which should shift nothing, yet its vacuum step lies 0.26 ± 0.05 V from that of the stack with no layer, for an unknown cause. So the zero of these shifts is unsure by about that much, and those from the blank were mostly more negative than the measured ones.", "threshold_shift_of_all_cells_V": {"mean": -0.521, "standard_error": 0.086, "cells": 126, "mean_from_the_stack_with_no_layer": -0.262}, "r2SCAN": {"vacuum_step_hafnia_less_silica_eV": -1.305, "slab_gap_eV": 3.689, "highest_filled_state_shares": {"O": 0.94, "Si": 0.0, "Hf": 0.04, "Mg": 0.02, "Li": 0.0}, "lowest_empty_state_shares": {"O": 0.46, "Si": 0.0, "Hf": 0.54, "Mg": 0.0, "Li": 0.0}, "threshold_shift_V": 0.278, "largest_force_left_eV_per_angstrom": 0.278, "dopants": {"Li": {"effective_coordination_number": 2.69, "oxygen_bond_angstrom": 1.992, "share_of_its_oxygens_on_Si": 1.0, "share_of_its_oxygens_on_Hf": 0.5}, "Mg": {"effective_coordination_number": 4.42, "oxygen_bond_angstrom": 2.025, "share_of_its_oxygens_on_Si": 0.25, "share_of_its_oxygens_on_Hf": 0.92}}, "Si_O_Si_bridges": 42, "oxygens_on_one_Si": 12, "O_O_bonds": 0}, "structure_from_the_learned_potentials": {"cell_angstrom": [10.5, 10.5, 28.0], "elements": "O Si O Si O O O O O O Si O Si O O O O Si O Si O O O Si O O Si O O O O Si Si Si O O Si O Si O O O O O O O Si Si Si O Si O Si Si O Si O O O O Si O Si Si O O O O O O Si O O Hf O O O O O O O Hf O O Hf O O Hf Hf Hf Hf O O O O O Hf O O O O O Hf O Hf Hf Hf O Hf O Hf Hf O O O Hf O Hf Hf O O O O Hf O O O O O O Hf O O Hf O O Hf O O Hf Hf O O O O Mg O Li Mg O Mg Li O Mg Mg Mg O O O", "tags": "100011000101101101011011100110011111000111001110001001111000010000000100112112122211122211122211212112212121122112112112212212222112221121122211111111111111111", "positions_angstrom": [[0.84, 3.081, 10.437], [8.499, 0.38, 6.497], [6.005, 5.307, 8.089], [9.253, 5.872, 7.032], [4.227, 9.308, 11.776], [7.008, 3.692, 9.941], [2.183, 1.842, 8.277], [8.112, 10.235, 7.94], [0.698, 2.908, 6.357], [6.104, 9.228, 9.721], [9.8, 2.844, 7.204], [8.538, 7.368, 10.95], [0.95, 1.831, 9.378], [5.594, 0.103, 7.47], [0.632, 2.267, 13.02], [9.571, 9.783, 11.989], [1.512, 9.627, 7.946], [8.087, 4.91, 13.854], [10.091, 1.973, 8.541], [9.704, 7.203, 9.878], [4.429, 3.913, 9.934], [7.318, 10.379, 5.484], [6.853, 1.159, 9.572], [4.351, 3.183, 11.384], [6.786, 9.97, 12.218], [7.854, 5.862, 6.199], [1.434, 7.113, 6.182], [10.498, 8.621, 9.775], [2.937, 8.35, 9.835], [1.994, 0.681, 5.917], [9.397, 4.352, 7.57], [1.25, 6.177, 12.155], [0.32, 9.652, 10.977], [1.526, 3.073, 11.926], [0.696, 6.803, 13.551], [6.806, 4.035, 13.389], [5.011, 2.874, 6.282], [5.503, 6.865, 5.981], [4.252, 7.87, 5.989], [7.716, 6.478, 13.775], [2.726, 6.931, 11.962], [0.8, 0.552, 10.331], [9.069, 6.907, 8.295], [4.816, 9.271, 5.273], [0.311, 6.248, 10.754], [2.973, 2.37, 11.633], [7.06, 2.235, 10.715], [2.5, 8.381, 8.338], [2.096, 2.129, 6.673], [8.59, 2.023, 6.474], [2.899, 8.447, 11.43], [5.71, 4.23, 5.7], [5.738, 3.947, 8.965], [5.278, 3.892, 13.94], [8.414, 2.191, 11.496], [5.784, 9.032, 11.331], [9.867, 5.02, 17.394], [1.685, 7.072, 7.802], [0.053, 6.23, 6.064], [9.991, 10.393, 6.19], [1.025, 9.971, 6.416], [4.438, 4.241, 12.578], [6.66, 10.376, 8.652], [6.28, 5.552, 6.488], [3.852, 8.416, 7.456], [5.303, 1.534, 5.4], [3.381, 3.003, 6.248], [5.571, 2.79, 7.826], [1.128, 8.597, 5.587], [1.585, 9.237, 11.903], [5.718, 0.02, 5.847], [2.946, 6.941, 5.496], [1.03, 10.386, 19.01], [8.059, 8.306, 12.695], [6.464, 9.283, 20.907], [1.399, 2.752, 18.864], [1.239, 5.544, 19.062], [6.461, 4.036, 20.908], [8.382, 0.207, 19.156], [8.214, 3.71, 22.719], [8.213, 8.961, 22.72], [4.711, 5.15, 21.202], [1.014, 4.647, 15.283], [6.47, 5.858, 17.14], [1.279, 6.721, 15.54], [9.962, 9.284, 20.903], [1.22, 1.268, 22.666], [8.212, 10.399, 21.193], [1.25, 4.128, 17.337], [10.059, 1.284, 18.542], [4.921, 1.733, 16.466], [9.965, 1.31, 20.712], [4.714, 1.268, 22.666], [2.96, 4.037, 20.909], [8.94, 1.517, 14.494], [0.196, 7.537, 17.024], [4.714, 10.398, 21.194], [8.268, 7.912, 18.378], [1.21, 3.708, 22.727], [6.65, 0.618, 16.622], [2.244, 8.463, 15.888], [6.463, 6.56, 20.717], [2.962, 7.814, 22.298], [8.075, 5.434, 19.114], [2.962, 2.561, 22.294], [7.848, 4.266, 17.342], [9.963, 2.564, 22.294], [5.615, 2.137, 11.56], [10.208, 3.21, 14.718], [1.208, 8.961, 22.721], [1.212, 5.148, 21.201], [9.822, 6.588, 18.596], [8.389, 9.103, 14.495], [2.965, 1.314, 20.706], [9.917, 0.012, 16.882], [4.143, 8.721, 16.39], [4.708, 3.708, 22.722], [6.58, 7.047, 18.652], [3.418, 2.819, 19.071], [9.966, 4.033, 20.908], [8.205, 1.271, 22.664], [3.32, 3.178, 17.068], [1.219, 6.52, 22.67], [1.211, 10.4, 21.193], [9.394, 4.393, 13.078], [2.967, 6.564, 20.714], [2.961, 9.288, 20.912], [9.962, 6.56, 20.717], [8.214, 6.52, 22.672], [4.944, 5.139, 14.886], [8.359, 0.083, 15.731], [6.461, 1.31, 20.708], [4.714, 8.958, 22.72], [6.463, 7.812, 22.299], [4.362, 4.79, 19.042], [8.48, 4.304, 15.35], [9.963, 7.816, 22.296], [4.674, 7.804, 18.183], [4.812, 1.482, 18.619], [6.46, 2.563, 22.292], [8.214, 5.15, 21.199], [4.713, 6.517, 22.676], [2.664, 5.875, 16.829], [5.013, 2.376, 14.472], [8.442, 2.644, 18.309], [3.096, 6.393, 18.732], [3.814, 0.119, 16.342], [9.315, 3.871, 11.245], [4.692, 4.846, 16.857], [6.103, 3.314, 17.015], [5.657, 6.743, 13.87], [5.58, 0.89, 13.093], [6.134, 7.607, 12.044], [9.424, 1.102, 12.66], [6.893, 1.414, 18.683], [0.936, 9.385, 17.261], [1.649, 4.614, 12.341], [0.144, 2.559, 16.581], [5.207, 8.228, 14.938]]}, "structure_after_r2SCAN": {"cell_angstrom": [10.5, 10.5, 28.0], "elements": "O Si O Si O O O O O O Si O Si O O O O Si O Si O O O Si O O Si O O O O Si Si Si O O Si O Si O O O O O O O Si Si Si O Si O Si Si O Si O O O O Si O Si Si O O O O O O Si O O Hf O O O O O O O Hf O O Hf O O Hf Hf Hf Hf O O O O O Hf O O O O O Hf O Hf Hf Hf O Hf O Hf Hf O O O Hf O Hf Hf O O O O Hf O O O O O O Hf O O Hf O O Hf O O Hf Hf O O O O Mg O Li Mg O Mg Li O Mg Mg Mg O O O", "tags": "100011000101101101011011100110011111000111001110001001111000010000000100112112122211122211122211212112212121122112112112212212222112221121122211111111111111111", "positions_angstrom": [[0.842, 3.132, 10.378], [8.499, 0.38, 6.497], [6.005, 5.307, 8.089], [9.253, 5.872, 7.032], [4.248, 9.327, 11.773], [7.019, 3.686, 9.927], [2.183, 1.842, 8.277], [8.112, 10.235, 7.94], [0.698, 2.908, 6.357], [6.108, 9.239, 9.708], [9.8, 2.844, 7.204], [8.609, 7.46, 10.962], [0.96, 1.855, 9.361], [5.594, 0.103, 7.47], [0.645, 2.338, 12.958], [9.599, 9.9, 11.911], [1.512, 9.627, 7.946], [8.185, 5.114, 13.651], [10.091, 1.973, 8.541], [9.726, 7.255, 9.846], [4.419, 3.905, 9.904], [7.318, 10.379, 5.484], [6.841, 1.166, 9.568], [4.353, 3.208, 11.367], [6.82, 10.078, 12.158], [7.854, 5.862, 6.199], [1.434, 7.113, 6.182], [10.515, 8.678, 9.745], [2.944, 8.399, 9.829], [1.994, 0.681, 5.917], [9.397, 4.352, 7.57], [1.237, 6.23, 12.037], [0.361, 9.711, 10.937], [1.538, 3.135, 11.858], [0.567, 6.935, 13.338], [6.867, 4.307, 13.175], [5.011, 2.874, 6.282], [5.503, 6.865, 5.981], [4.252, 7.87, 5.989], [7.873, 6.689, 13.736], [2.728, 6.958, 11.913], [0.895, 0.591, 10.314], [9.069, 6.907, 8.295], [4.816, 9.271, 5.273], [0.354, 6.275, 10.615], [2.975, 2.405, 11.617], [7.064, 2.234, 10.714], [2.5, 8.381, 8.338], [2.096, 2.129, 6.673], [8.59, 2.023, 6.474], [2.912, 8.486, 11.426], [5.71, 4.23, 5.7], [5.738, 3.947, 8.965], [5.367, 4.126, 13.799], [8.406, 2.188, 11.523], [5.807, 9.097, 11.323], [10.189, 6.01, 16.751], [1.685, 7.072, 7.802], [0.053, 6.23, 6.064], [9.991, 10.393, 6.19], [1.025, 9.971, 6.416], [4.428, 4.335, 12.493], [6.66, 10.376, 8.652], [6.28, 5.552, 6.488], [3.852, 8.416, 7.456], [5.303, 1.534, 5.4], [3.381, 3.003, 6.248], [5.571, 2.79, 7.826], [1.128, 8.597, 5.587], [1.594, 9.275, 11.893], [5.718, 0.02, 5.847], [2.946, 6.941, 5.496], [1.331, 11.15, 18.749], [8.16, 8.479, 12.659], [6.659, 9.969, 20.551], [1.609, 3.408, 18.637], [1.349, 6.133, 18.736], [6.657, 4.722, 20.553], [8.516, 0.845, 18.713], [8.41, 4.396, 22.364], [8.409, 9.647, 22.364], [4.907, 5.836, 20.846], [1.189, 4.856, 14.981], [6.629, 6.272, 16.836], [1.315, 7.051, 15.275], [10.158, 9.97, 20.548], [1.416, 1.954, 22.311], [8.408, 11.085, 20.838], [1.404, 4.668, 17.063], [10.25, 1.891, 18.227], [4.981, 1.931, 16.351], [10.161, 1.995, 20.357], [4.91, 1.954, 22.31], [3.155, 4.723, 20.553], [8.997, 1.705, 14.587], [0.906, 8.373, 16.963], [4.91, 11.084, 20.839], [8.431, 8.575, 17.657], [1.406, 4.394, 22.371], [6.632, 0.798, 16.356], [2.686, 8.42, 14.929], [6.658, 7.246, 20.362], [3.158, 8.5, 21.943], [8.366, 6.175, 18.718], [3.158, 3.247, 21.938], [8.047, 4.779, 17.096], [10.159, 3.249, 21.939], [5.626, 2.182, 11.57], [10.299, 3.436, 14.549], [1.404, 9.647, 22.365], [1.408, 5.834, 20.846], [10.136, 7.394, 18.179], [8.682, 9.383, 14.401], [3.161, 2.0, 20.351], [10.274, 0.5, 16.664], [4.285, 8.997, 15.922], [4.904, 4.394, 22.367], [6.82, 7.619, 18.198], [3.598, 3.383, 18.795], [10.161, 4.719, 20.552], [8.401, 1.957, 22.308], [3.516, 3.552, 16.797], [1.414, 7.206, 22.315], [1.407, 11.086, 20.838], [9.456, 4.528, 12.869], [3.163, 7.25, 20.359], [3.157, 9.974, 20.556], [10.158, 7.246, 20.361], [8.41, 7.206, 22.317], [5.086, 5.4, 14.727], [8.531, 0.172, 15.838], [6.656, 1.996, 20.352], [4.91, 9.643, 22.364], [6.659, 8.498, 21.943], [4.528, 5.343, 18.69], [8.585, 4.528, 15.148], [10.159, 8.502, 21.94], [4.827, 8.2, 17.738], [4.904, 1.848, 18.435], [6.656, 3.248, 21.936], [8.41, 5.836, 20.844], [4.908, 7.203, 22.321], [2.752, 6.224, 16.525], [5.181, 2.635, 14.422], [8.701, 3.393, 18.286], [3.223, 6.952, 18.355], [3.619, 0.362, 16.244], [9.318, 3.84, 11.088], [4.917, 5.149, 16.666], [6.354, 3.601, 16.973], [5.828, 6.995, 13.829], [5.91, 1.054, 13.153], [6.22, 7.692, 12.007], [9.406, 1.136, 12.766], [7.059, 2.182, 18.404], [1.554, 10.276, 17.004], [1.66, 4.677, 12.243], [0.153, 3.101, 16.52], [5.698, 8.688, 14.735]]}, "run_times": ["melt and quench of 2 cells with the learned potential PET-MAD, 64 runs (159 atoms): 2,486 to 4,878 s each on 4 vCPUs (AMD EPYC, Intel Xeon).", "r²SCAN relaxation, 127 runs (159 atoms): 87 to 1,360 s each on 16 vCPUs (AMD EPYC, Intel Xeon).", "HSE06 single point, 4 runs (159 atoms): 569 to 758 s each on 16 vCPUs (Intel Xeon)."]}